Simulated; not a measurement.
{"formula": "BaMn2Ge2", "space_group": "I4/mmm", "property": "surface energy and work function", "of": {"face": "(1 0 3)", "termination": "Mn, with Ge at 0.37 Å beneath it as cut"}, "method": {"name": "r²SCAN on a slab", "program": "dft", "known_error": "In our r²SCAN tests on four faces of Fe and Ni, work functions were 0.25 to 1.0 eV too low, and Fe's mean surface energy matched measurement; other magnets' are untested."}, "notes": ["The slab was started in the crystal's magnetic order, and no other was tried at the face.", "The surface stress is rough: in our test on one face of a metal, it went from 0.8 to 1.9 N/m with the mesh and the thickness.", "The moments are sizes, for each element's outermost atoms, however deep those lie. Each is within a sphere whose radius is about 0.4 of its atom's shortest bond, so a change in that bond at the face changes the value by that alone.", "The slab is bare and stoichiometric. A learned potential (PET-OMat) chose its cut and starting positions, from which r²SCAN relaxed it. A reconstruction may have been missed, and no other thickness was tried.", "The remaining notes are on the crystal's structure and ground state.", "r²SCAN can give a metal moments that are too large, or that the real one lacks, and can choose the wrong order.", "r²SCAN's large moments on Mn made several metals' volumes over 5% too large in our tests."], "structure": {"cell": {"a": 4.472, "c": 10.969}, "sites": [["Ba", "2a", 0, 0, 0], ["Mn", "4d", 0, 0.5, 0.25], ["Ge", "4e", 0, 0, 0.3729]], "relaxed_in": "r²SCAN", "starting_structure": "a calculated one from the Materials Project", "slab": {"atoms": 25, "thickness_A": 14.2, "surface_cell": {"a": 4.47, "b": 8.95, "gamma": 104.5}}}, "values": {"surface_energy_J_per_m2": 0.78, "work_function_eV": 3.38, "tensile_surface_stress_averaged_over_directions_N_per_m": 0.5, "outer_atoms_move_out_from_slab_middle_A": {"Mn": -0.27}, "moment_within_spheres_of_topmost_atoms_μB": {"Mn": 3.99}, "their_moment_within_spheres_in_the_crystal_μB": {"Mn": 3.92}}, "ground_state": {"method": "r²SCAN", "program": "dft", "energy_above_hull_meV_per_atom": 0, "magnetic_order": "antiferromagnetic"}, "notes_on_the_results": {"notes": ["The cut breaks 15.5 Ba–Mn (3.54 Å), 10.3 Ba–Ge (3.46 Å), 5.2 Mn–Ge (2.61 Å), 5.2 Mn–Mn (3.16 Å) and 2.6 Ge–Ge (2.79 Å) bonds per nm², for the two new faces together."]}, "run_times": {"this_property": ["The learned potential PET-OMat, first guess at the structure, which DFT may not use (5 atoms): 6 s on 4 vCPUs (AMD EPYC).", "The learned potential PET-OMat, screening and relaxations of candidate slabs, 3 runs (at most 96 atoms): from 30 s (1 face) to 1.8 min (13 faces) on 16 vCPUs (Intel Xeon), summing to 2.9 min.", "r²SCAN relaxation in a fixed cell, 4 runs (spin-polarised, cell with vacuum, 5 steps): from 73 s (20 atoms, 36 k-points) to 7.5 min (40 atoms, 30 k-points) on 16 vCPUs (Intel Xeon), summing to 15 min.", "r²SCAN single point, 8 runs (spin-polarised): from 50 s (20 atoms, 81 k-points, cell with vacuum) to 5.8 min (25 atoms, 91 k-points, cell with vacuum) on 16 vCPUs (Intel Xeon), summing to 18 min.", "Together these used 9.7 vCPU-hours.", "These runs were for 4 cuts of its faces together."]}}